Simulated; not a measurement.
{"material": "amorphous Ti₅₄Bi₃₀Ga₁₆ oxide", "family": "optical oxide films and glasses", "design": {"base": "Ti", "second": "Ga", "second_percent": 16, "third": "Bi", "third_percent": 30, "fourth": null, "fourth_percent": 0}, "nominal_atomic_percent": {"Bi": 10.83, "Ga": 5.78, "O": 63.9, "Ti": 19.49}, "method": "One cell of this glass, which learned potentials quenched from the melt and DFT then relaxed. One cell's values scatter about the glass's. Springs kept the hot anions from pairing. So fast a quench leaves more disorder than a real glass has, and the composition may really crystallise or unmix. VASP then calculated the cells in r²SCAN+rVV10 at one k-point, without spin. A cell counts as relaxed if no force is over 0.15 eV/Å. A learned potential proposes how the ions follow a strain or a field, and directions in which it slides are pinned. That can leave one cell's modulus a fifth too high. The moduli are Voigt's averages, an upper bound. Neighbours are counted within 1.32 times the cation's usual distance to its three nearest anions, and their means are over the cations. The mean bond length averages each kind of bond's median. The formation energy is from the elements' crystals and molecules, whose runs had their own cutoff and k-meshes, with no correction. The electrons' responses are plain r²SCAN's. The spectrum is of independent electrons on a finer mesh, with the empty bands raised by HSE06's shift. Tauc's line is fitted where α is 30,000 to 200,000 per cm, and no gap is given where it ends well below the cells' lowest transitions. The index is at 633 nm, from ε∞ in a finite field, with that spectrum's dispersion.", "check_against_measurements": {"summary": "Against measurements on dense films and bulk glasses of oxides and oxynitrides, this method's mean error, and its root-mean-square error in a change, were: density 1% low and 5% (45 cases); Young's modulus 18% low and 21% (29 cases); index 1% high and 3% (34 cases); dielectric constant κ 3% low and 37% (76 cases); Tauc gap 13% low and 23% (31 cases, and 1 with no value). Over amorphous materials of all sorts, they were 1% high and 2% for 50 bond lengths, and 1% high and 13% for 53 coordination numbers. No formation energy or thermal conductivity was compared.", "properties": {"density": {"bar": "met", "least_change_taken_as_resolved": "12%"}, "Young's modulus": {"bar": "missed, with an error in a change of 21% (23% among films), against a bar of 11% and 64% for predicting no change", "least_change_taken_as_resolved": "26%"}, "refractive index": {"bar": "missed, with an error in a change of 4.1% among films, against a bar of 3.5% and 19% for predicting no change", "least_change_taken_as_resolved": "7%"}, "dielectric constant κ": {"bar": "missed, with an error in a change of 37% (45% among films), against a bar of 15% and 90% for predicting no change", "least_change_taken_as_resolved": "57%"}, "Tauc gap": {"bar": "missed, with an error in a change of 23%, against a bar of 9% and 39% for predicting no change", "least_change_taken_as_resolved": "26%"}, "mean bond length": {"bar": "missed, with an error in a change of 2.7% among films, against a bar of 2% and 22% for predicting no change", "least_change_taken_as_resolved": "4%"}, "mean coordination number": {"bar": "missed, with an error in a change of 13% (15% among films), against a bar of 10% and 69% for predicting no change", "least_change_taken_as_resolved": "17%"}}}, "atoms_in_the_cell": {"Bi": 12, "Ga": 6, "O": 65, "Ti": 19}, "density_g_per_cm3": 5.672, "youngs_modulus_gpa": 68.47, "mean_coordination": 5.081, "mean_bond_length_angstrom": 2.033, "formation_energy_ev_per_atom": -2.525, "bulk_modulus_gpa": 54.108, "shear_modulus_gpa": 26.558, "failures": [], "structure_from_the_learned_potential": {"cubic_cell_side_angstrom": 11.262, "positions_angstrom": {"Bi": [[1.017, 4.836, 8.855], [0.35, 2.46, 3.157], [7.852, 1.652, 1.966], [3.877, 3.17, 2.385], [9.422, 10.03, 4.683], [10.704, 1.472, 10.296], [1.6, 8.6, 6.108], [7.251, 10.555, 7.988], [6.199, 1.994, 6.06], [3.405, 2.268, 8.044], [5.189, 9.334, 5.442], [4.384, 6.681, 2.827]], "Ga": [[5.726, 5.011, 9.285], [11.123, 2.484, 6.896], [4.512, 9.491, 0.372], [6.907, 7.644, 10.426], [9.43, 4.386, 10.672], [2.357, 0.705, 0.64]], "O": [[9.329, 3.21, 2.751], [0.051, 9.208, 2.833], [2.654, 8.561, 9.219], [1.206, 8.658, 0.367], [10.112, 5.345, 0.882], [3.73, 1.81, 0.932], [1.571, 6.682, 2.132], [11.183, 3.656, 10.386], [6.112, 2.89, 1.947], [6.155, 7.818, 2.855], [2.929, 11.225, 7.905], [0.546, 9.898, 9.036], [5.381, 8.886, 7.484], [9.02, 6.21, 6.928], [3.178, 10.1, 5.499], [10.174, 8.742, 7.344], [2.139, 7.982, 4.076], [8.933, 10.998, 6.643], [1.847, 3.929, 1.524], [3.617, 8.46, 1.617], [5.684, 3.454, 10.272], [9.247, 10.632, 9.248], [8.075, 8.211, 9.113], [11.226, 5.061, 3.108], [9.266, 7.053, 3.163], [11.06, 7.112, 5.146], [8.748, 3.055, 9.171], [7.914, 10.305, 3.21], [6.62, 5.885, 10.703], [7.447, 5.386, 1.973], [5.82, 10.225, 1.414], [4.01, 1.496, 6.141], [0.586, 1.298, 1.205], [8.046, 3.418, 0.255], [1.254, 6.125, 10.747], [1.558, 0.968, 10.121], [7.399, 0.916, 10.836], [4.675, 4.964, 1.392], [6.536, 1.425, 8.201], [10.338, 8.017, 10.206], [10.786, 1.183, 8.134], [1.961, 1.203, 4.169], [10.54, 2.479, 5.168], [2.152, 5.314, 4.979], [8.712, 5.03, 4.509], [6.849, 4.719, 7.919], [0.61, 10.783, 6.239], [0.356, 6.794, 8.387], [10.025, 10.49, 0.577], [3.938, 4.166, 7.135], [1.681, 2.197, 6.807], [4.388, 6.176, 9.001], [6.276, 11.063, 5.968], [8.35, 3.162, 6.456], [10.344, 0.564, 3.21], [4.96, 5.787, 4.863], [5.275, 8.511, 10.214], [1.92, 10.597, 1.927], [10.735, 4.135, 7.554], [9.223, 5.618, 9.334], [3.371, 7.291, 6.802], [8.185, 8.303, 5.302], [7.566, 1.934, 4.224], [7.873, 8.621, 0.454], [3.412, 10.688, 10.838]], "Ti": [[4.216, 7.867, 8.552], [2.32, 0.578, 5.748], [9.253, 9.407, 10.594], [1.795, 8.726, 2.174], [6.455, 4.438, 0.85], [1.004, 6.301, 3.992], [7.058, 9.167, 2.101], [0.792, 5.296, 1.177], [7.148, 2.292, 9.846], [8.873, 3.158, 4.688], [9.186, 5.375, 2.576], [11.192, 10.826, 1.973], [8.619, 4.466, 7.796], [10.581, 10.563, 7.66], [3.681, 5.568, 6.032], [9.652, 7.278, 8.356], [2.233, 10.582, 9.348], [9.174, 6.841, 5.073], [0.962, 7.884, 10.072]]}}, "structure_relaxed_by_dft": {"cubic_cell_side_angstrom": 11.259, "positions_angstrom": {"Bi": [[1.032, 4.843, 8.854], [0.362, 2.474, 3.159], [7.856, 1.637, 1.956], [3.884, 3.157, 2.399], [9.431, 10.028, 4.675], [10.676, 1.482, 10.301], [1.602, 8.592, 6.127], [7.233, 10.538, 7.995], [6.207, 1.996, 6.059], [3.425, 2.236, 8.069], [5.201, 9.298, 5.436], [4.388, 6.674, 2.841]], "Ga": [[5.699, 4.996, 9.275], [11.125, 2.481, 6.895], [4.503, 9.486, 0.384], [6.909, 7.638, 10.412], [9.425, 4.383, 10.665], [2.341, 0.719, 0.626]], "O": [[9.351, 3.205, 2.743], [0.036, 9.222, 2.851], [2.651, 8.563, 9.207], [1.217, 8.651, 0.365], [10.11, 5.339, 0.882], [3.73, 1.814, 0.911], [1.515, 6.71, 2.127], [11.195, 3.659, 10.392], [6.106, 2.891, 1.942], [6.17, 7.82, 2.845], [2.942, 11.218, 7.909], [0.545, 9.879, 9.036], [5.418, 8.862, 7.498], [9.011, 6.215, 6.929], [3.18, 10.09, 5.508], [10.174, 8.743, 7.328], [2.132, 7.982, 4.076], [8.929, 10.99, 6.644], [1.873, 3.958, 1.539], [3.607, 8.464, 1.641], [5.672, 3.444, 10.283], [9.256, 10.633, 9.252], [8.07, 8.221, 9.091], [11.225, 5.045, 3.113], [9.289, 7.06, 3.161], [11.054, 7.102, 5.156], [8.752, 3.061, 9.171], [7.907, 10.32, 3.2], [6.62, 5.873, 10.696], [7.461, 5.387, 1.964], [5.808, 10.253, 1.42], [4.019, 1.496, 6.132], [0.569, 1.315, 1.202], [8.04, 3.404, 0.253], [1.254, 6.127, 10.739], [1.545, 0.976, 10.1], [7.415, 0.911, 10.827], [4.684, 4.976, 1.417], [6.512, 1.434, 8.21], [10.331, 8.021, 10.205], [10.772, 1.178, 8.132], [1.982, 1.186, 4.16], [10.535, 2.477, 5.163], [2.17, 5.314, 4.965], [8.713, 5.03, 4.503], [6.851, 4.71, 7.923], [0.615, 10.782, 6.249], [0.363, 6.812, 8.377], [10.028, 10.504, 0.57], [3.97, 4.168, 7.161], [1.69, 2.19, 6.814], [4.362, 6.18, 9.021], [6.284, 11.044, 5.964], [8.346, 3.16, 6.452], [10.338, 0.558, 3.219], [4.971, 5.76, 4.871], [5.269, 8.511, 10.214], [1.902, 10.598, 1.916], [10.723, 4.14, 7.544], [9.231, 5.628, 9.326], [3.384, 7.284, 6.798], [8.156, 8.294, 5.292], [7.566, 1.932, 4.216], [7.865, 8.629, 0.447], [3.399, 10.679, 10.836]], "Ti": [[4.219, 7.873, 8.56], [2.336, 0.572, 5.749], [9.252, 9.412, 10.597], [1.786, 8.73, 2.195], [6.456, 4.432, 0.847], [0.994, 6.302, 3.99], [7.048, 9.187, 2.091], [0.787, 5.303, 1.163], [7.146, 2.294, 9.839], [8.868, 3.153, 4.681], [9.187, 5.374, 2.579], [11.186, 10.828, 1.979], [8.624, 4.473, 7.779], [10.569, 10.569, 7.658], [3.685, 5.554, 6.039], [9.653, 7.282, 8.348], [2.221, 10.577, 9.35], [9.16, 6.84, 5.067], [0.956, 7.904, 10.065]]}}, "run_times": ["melt and quench on the learned potential PET-MAD-S 1.6 (with VASP's single points, to correct its pressure), 6 runs (97 to 102 atoms): 6,148 to 11,126 s each on 4 vCPUs (AMD EPYC).", "r²SCAN+rVV10 relaxation in VASP, 6 runs (97 to 102 atoms): 504 to 11,576 s each on 16 vCPUs (AMD EPYC, Intel Xeon).", "r²SCAN response to a field in VASP, 4 runs (97 atoms): 1,148 to 4,577 s each on 16 vCPUs (AMD EPYC, Intel Xeon).", "r²SCAN response to a field in VASP (again, by damped steps, as the Born charges had missed their sum rule), 4 runs (97 atoms): 2,867 to 6,296 s each on 16 vCPUs (AMD EPYC).", "r²SCAN+rVV10 force constants in VASP, 4 runs (97 atoms): 1,027 to 2,028 s each on 16 vCPUs (AMD EPYC).", "r²SCAN+rVV10 elastic constants in VASP, 6 runs (97 to 102 atoms): 2,268 to 4,973 s each on 16 vCPUs (AMD EPYC).", "HSE06 levels in VASP, 4 runs (97 atoms): 287 to 336 s each on 16 vCPUs (AMD EPYC).", "r²SCAN optical spectrum in VASP, 4 runs (97 atoms): 569 to 1,407 s each on 16 vCPUs (AMD EPYC)."]}